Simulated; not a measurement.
{"property": "core-level binding energies and their shifts (XPS)", "surface": "hydroxylated anatase TiO₂(001), with 4.7 terminal OH per nm²", "species": "MoF6 (molybdenum hexafluoride), after a reaction on the surface. It is split into F5MoO (with O from the slab, bonded to the surface's Ti) and F (bonded to the surface's Ti). Within the adsorbate 1 Mo–F bond opened. Within the slab 2 Ti–O bonds opened and 1 Ti–O bond formed.", "structure_from": "r²SCAN+rVV10 in our DFT code relaxed it, after a search with a learned potential. That search was for the whole adsorbate and met this product on the way, so other products may lie lower, and the barrier to it wasn't calculated. In that functional it lies at -2.22 eV from the clean slab and the free adsorbate.", "series": ["Core levels of the products of the adsorption of compounds of Mo on hydroxylated anatase TiO₂(001), with 4.7 terminal OH per nm², changing the ligands", "Core levels of the products of the adsorption of MoF6 on hydroxylated crystalline oxides, changing the oxide"], "slab": "The slab was cut from the bulk crystal, with 4 trilayers, of which the lowest 2 are held. Split water has opened every third row of its Ti–O–Ti bridges, at places that were sought with the learned potential PET-MAD and ranked in r²SCAN+rVV10. Its back has the same ending, which is held too. Here its cell has 12 H, 78 O, 36 Ti, Mo and 6 F in all, on 1.28 nm², which makes 0.78 of the added species per nm². The spacing of the opened rows is this cell's, and the slab leaves out the real clean face's reconstruction. One OH in six gives no hydrogen bond.", "definition": "A binding energy is the energy that takes one electron out of that atom's core shell, with the other electrons relaxed and the nuclei held, as in the main line of an X-ray photoelectron spectrum (XPS). It counts from the clean face's vacuum level, with the substrate's own lines held where they are on the clean face, as spectra are aligned in practice. A measured spectrum counts from the sample's Fermi level, and so lies several eV lower, so it's the distances between the lines here, the substrate's included, that compare with one. A shift is this line less the other, so that a positive one is a higher binding energy. Its initial-state part is the change in the depth of the shell's Kohn–Sham level without a hole, and its final-state part is the rest, which is negative where the hole is better screened. Satellites, multiplets and vibrations are left out.", "method": "Plane-wave PAW DFT in VASP 6.6.1, in r²SCAN, HSE06 and PBEsol, all on that one structure, with a cutoff of 450 eV, real-space projectors, Gaussian smearing of 0.05 eV, a shifted 2×2 mesh, and the Coulomb kernel cut off across the vacuum. The PAW files are H, O, Ti_sv, Mo_sv and F. Each energy is the difference of two self-consistent total energies, with and without the hole (ΔSCF). The hole is spherical and has no spin, and the rest of the core is frozen. The runs have no spin. The electron leaves the slab. Our own classical correction turns the thin slab, with a hole in every cell, into a thick solid with one hole. It treats the hole as a charge in a layered dielectric (after Komsa and Pasquarello, Phys. Rev. Lett. 110, 095505, 2013), whose permittivity is the slab's own answer to a field in r²SCAN. With a hole the bands' fillings are held, with few or no empty bands, so VASP's warnings of too few bands and of their order are expected. The energy is minimised until a step gains under 3 meV, or for at most 16 steps (twice, if those still gain over 30), in PBEsol from the ground state's orbitals, and then in each other functional from the last one's. That aims at the state which grows out of the ground state, though where the hole pulls an empty level down, electrons can drift into it. HSE06 took one point of that mesh, plus r²SCAN's change from there to the whole mesh. Charges are Bader's, from critic2, and count the hole's own. They're only a rough guide to a shift, since a hole makes its atom's basin swell, and the border between two atoms of one element moves easily. So a species' gain of Bader electrons overstates what the hole draws from the slab, most of all where its atom is bonded to the surface. A bond here is a distance within about 0.4 Å of the sum of two covalent radii.", "scale": "", "known_errors": "Our lab check was on OH, water and small molecules on oxides, half of them on TiO₂. r²SCAN missed 14 measured shifts between two lines of one element in one sample by 0.30 eV on average, or 11% of their mean size (HSE06 by 0.31 eV and PBEsol by 0.29 eV), and by 1.1 at most, and had the right sign in 14 of the 14 of 0.2 eV or more. It missed 4 distances between lines of unlike elements by 0.34 eV on average, or 0.16% (HSE06 by 0.26 eV and PBEsol by 0.53 eV), and by 0.5 at most. That met our own marks. It had no case like this one, with such a species on this sort of substrate, so these values' errors may be larger. A transition metal's own line in a compound is less sure: r²SCAN missed 6 measured shifts of Ti, Cr, Fe and Co between gases by 0.45 eV on average, or 18% (HSE06 by 0.30 eV). The scale of Mo and Ti is set in a metallic crystal, and carries over to other materials less well. On such scales r²SCAN's binding energies of gases were off from measurements by -0.1 to +0.1 eV for Sn, -1.2 to -0.3 eV for Ti, -1.1 to -0.3 eV for Cr, +0.3 to +0.4 eV for Fe and +0.2 to +0.9 eV for Co (at most 0.3%), and no other element was tested. A distance between such a line and another element's has that error too, and shifts between like compounds should be surer. On the molecules by which we chose the PAW files, r²SCAN's shifts differed on average from those of all-electron PySCF, whose whole core relaxes, by 0.17 eV for Mo (3%; 4 molecules; 0.04 eV in the final-state part alone), 0.03 eV for F (3%; 8 molecules; 0.01 eV in the final-state part alone), 0.09 eV for Ti (3%; 3 molecules; 0.10 eV in the final-state part alone) and 0.03 eV for O (2%; 8 molecules; 0.05 eV in the final-state part alone). In tests on a few insulators and semiconductors, a line moved by 0.03 eV on average and 0.16 at most with the holes twice as far apart, at the same coverage (21 holes, in PBEsol); by 0.03 eV on average and 0.10 at most with a thicker slab (9 holes, in PBEsol); by 0.01 eV on average and 0.08 at most with a finer k-mesh (15 holes, in PBEsol); by 0.03 eV on average and 0.13 at most with a cutoff of 600 eV and exact projectors (9 holes, in r²SCAN). Between our thin slabs of one compound, the distance of the substrate's own lines from each other varies by up to about 0.4 eV (0.7 in SrTiO₃). No shift of a surface species from a free molecule was checked against measurements, and such a one also has the error of the face's vacuum level. The lines are for this coverage, and include the field of the species in the other cells. In three PBEsol tests outside metals, a quarter of the coverage moved a line by 0.14 to 0.37 eV, or 14 to 27% of the species' change to the vacuum level. A line also depends on its structure: bonds 0.02 Å shorter moved one molecule's Hf 4f by 0.22 eV.", "substrate": {"about": "Its own lines are of a hole on one atom near the clean slab's middle, which is only 5 Å under its outermost atoms, moved by their initial-state shifts to the mean of that element's atoms there.", "binding_energy_eV": {"Ti 2p3/2": {"r²SCAN": 463.5, "HSE06": 463.84, "PBEsol": 463.03}, "O 1s": {"r²SCAN": 535.65, "HSE06": 535.76, "PBEsol": 535.69}}, "standard_deviation_of_those_atoms'_levels_in_r²SCAN_eV": {"Ti": 0.06, "O": 0.12}, "electronic_permittivity_in_the_slab's_middle_in_r²SCAN": 5.7, "change_of_the_vacuum_level_from_the_clean_face's_in_r²SCAN_eV": -0.13}, "lines": [{"line": "Mo 3d5/2", "atom": "Mo1", "which_is": "Mo in F5Mo, bonded to 5 F, and to O of the surface", "atoms_like_it_with_itself": 1, "bond_lengths_ang": {"F": [1.83, 1.83, 1.83, 1.99, 2.21], "surface O": [1.65]}, "height_over_the_clean_face's_outermost_heavy_atom_ang": 1.8, "rerun": "So r²SCAN and HSE06 were run again from r²SCAN's own ground state, which stops sooner, with less of that transfer, and those are the values here. Where a transfer is real, the first value may be the better one. PBEsol's correction for the images takes the new dipole too. At first r²SCAN gave 239.71 eV.", "doubt": "Its energy was slow to settle, probably as electrons drifted into a level that the hole pulls down. So every functional's value may include some or all of that transfer, and a measured line may be split, or lie higher. The functionals differ by over 1 eV, which is far more than usual.", "binding_energy_eV": {"r²SCAN": 240.05, "HSE06": 241.25, "PBEsol": 239.28}, "shifts": [{"from": "free MoF6's Mo bonded to 6 F", "eV": {"r²SCAN": -3.62, "HSE06": -3.58, "PBEsol": -3.63}, "initial-state_part_in_r²SCAN_eV": -1.45, "final-state_part_in_r²SCAN_eV": -2.17}], "in_r²SCAN": {"bader_charge_without_and_with_the_hole_e": [3.02, 2.71], "species'_gain_of_bader_electrons_with_the_hole": 0.9, "correction_for_the_hole's_images_already_included_eV": 2.53}}, {"line": "F 1s", "atom": "F2", "which_is": "F, bonded to 2 Ti of the surface", "atoms_like_it_with_itself": 1, "bond_lengths_ang": {"surface Ti": [1.9, 2.01]}, "height_over_the_clean_face's_outermost_heavy_atom_ang": -1.8, "binding_energy_eV": {"r²SCAN": 690.38, "HSE06": 690.44, "PBEsol": 690.22}, "shifts": [{"from": "free MoF6's F bonded to Mo", "eV": {"r²SCAN": -2.76, "HSE06": -2.77, "PBEsol": -2.88}, "initial-state_part_in_r²SCAN_eV": -1.48, "final-state_part_in_r²SCAN_eV": -1.28}], "in_r²SCAN": {"bader_charge_without_and_with_the_hole_e": [-0.72, -0.01], "species'_gain_of_bader_electrons_with_the_hole": 0.32, "correction_for_the_hole's_images_already_included_eV": 2.36}}, {"line": "F 1s", "atom": "F3", "which_is": "F in F5Mo, bonded to Mo, and to Ti of the surface", "atoms_like_it_with_itself": 1, "bond_lengths_ang": {"Mo": [2.21], "surface Ti": [1.92]}, "height_over_the_clean_face's_outermost_heavy_atom_ang": 0.2, "binding_energy_eV": {"r²SCAN": 690.8, "HSE06": 690.87, "PBEsol": 690.66}, "shifts": [{"from": "free MoF6's F bonded to Mo", "eV": {"r²SCAN": -2.35, "HSE06": -2.34, "PBEsol": -2.44}, "initial-state_part_in_r²SCAN_eV": -1.3, "final-state_part_in_r²SCAN_eV": -1.05}], "in_r²SCAN": {"bader_charge_without_and_with_the_hole_e": [-0.73, 0.0], "species'_gain_of_bader_electrons_with_the_hole": 0.34, "correction_for_the_hole's_images_already_included_eV": 2.62}}, {"line": "F 1s", "atom": "F4", "which_is": "F in F5Mo, bonded to Mo, and to Ti of the surface", "atoms_like_it_with_itself": 1, "bond_lengths_ang": {"Mo": [1.99], "surface Ti": [2.12]}, "height_over_the_clean_face's_outermost_heavy_atom_ang": 0.3, "binding_energy_eV": {"r²SCAN": 691.59, "HSE06": 691.68, "PBEsol": 691.44}, "shifts": [{"from": "free MoF6's F bonded to Mo", "eV": {"r²SCAN": -1.55, "HSE06": -1.53, "PBEsol": -1.66}, "initial-state_part_in_r²SCAN_eV": -0.59, "final-state_part_in_r²SCAN_eV": -0.96}], "in_r²SCAN": {"bader_charge_without_and_with_the_hole_e": [-0.71, 0.0], "species'_gain_of_bader_electrons_with_the_hole": 0.23, "correction_for_the_hole's_images_already_included_eV": 2.69}}, {"line": "F 1s", "atom": "F5", "which_is": "F in F5Mo, bonded to Mo", "atoms_like_it_with_itself": 3, "bond_lengths_ang": {"Mo": [1.83]}, "height_over_the_clean_face's_outermost_heavy_atom_ang": 1.4, "rerun": "So r²SCAN and HSE06 were run again from r²SCAN's own ground state, which stops sooner, with less of that transfer, and those are the values here. Where a transfer is real, the first value may be the better one. PBEsol's correction for the images takes the new dipole too. At first r²SCAN gave 691.31 eV.", "doubt": "Its energy was slow to settle, probably as electrons drifted into a level that the hole pulls down. So every functional's value may include some or all of that transfer, and a measured line may be split, or lie higher. ", "binding_energy_eV": {"r²SCAN": 691.49, "HSE06": 691.57, "PBEsol": 691.39}, "shifts": [{"from": "free MoF6's F bonded to Mo", "eV": {"r²SCAN": -1.65, "HSE06": -1.64, "PBEsol": -1.71}, "initial-state_part_in_r²SCAN_eV": -0.48, "final-state_part_in_r²SCAN_eV": -1.17}], "in_r²SCAN": {"bader_charge_without_and_with_the_hole_e": [-0.56, 0.06], "species'_gain_of_bader_electrons_with_the_hole": 0.25, "range_of_the_like_atoms'_initial-state_shifts_from_this_one_eV": [-0.01, 0.23], "correction_for_the_hole's_images_already_included_eV": 2.86}}, {"line": "Ti 2p3/2", "atom": "Ti6", "which_is": "surface Ti bonded to 4 O, and to 2 F of the species", "atoms_like_it_with_itself": 2, "bond_lengths_ang": {"O": [1.76, 1.92, 1.92, 2.01], "species F": [1.92, 2.01]}, "height_over_the_clean_face's_outermost_heavy_atom_ang": -1.6, "binding_energy_eV": {"r²SCAN": 463.73, "HSE06": 464.05, "PBEsol": 463.25}, "shifts": [{"from": "the substrate's own line", "eV": {"r²SCAN": 0.23, "HSE06": 0.21, "PBEsol": 0.22}, "initial-state_part_in_r²SCAN_eV": -0.05, "final-state_part_in_r²SCAN_eV": 0.28}], "in_r²SCAN": {"bader_charge_without_and_with_the_hole_e": [2.37, 2.18], "range_of_the_like_atoms'_initial-state_shifts_from_this_one_eV": [0.0, 0.18], "correction_for_the_hole's_images_already_included_eV": 2.32}}, {"line": "O 1s", "atom": "O7", "which_is": "surface O bonded to Mo of the species", "atoms_like_it_with_itself": 1, "bond_lengths_ang": {"species Mo": [1.65]}, "height_over_the_clean_face's_outermost_heavy_atom_ang": 3.0, "rerun": "So r²SCAN and HSE06 were run again from r²SCAN's own ground state, which stops sooner, with less of that transfer, and those are the values here. Where a transfer is real, the first value may be the better one. PBEsol's correction for the images takes the new dipole too. At first r²SCAN gave 538.23 eV.", "doubt": "Its energy was slow to settle, probably as electrons drifted into a level that the hole pulls down. So every functional's value may include some or all of that transfer, and a measured line may be split, or lie higher. ", "binding_energy_eV": {"r²SCAN": 538.56, "HSE06": 538.85, "PBEsol": 538.41}, "shifts": [{"from": "the substrate's own line", "eV": {"r²SCAN": 2.91, "HSE06": 3.1, "PBEsol": 2.73}, "initial-state_part_in_r²SCAN_eV": 1.96, "final-state_part_in_r²SCAN_eV": 0.95}], "in_r²SCAN": {"bader_charge_without_and_with_the_hole_e": [-0.67, -0.42], "correction_for_the_hole's_images_already_included_eV": 2.9}}, {"line": "Ti 2p3/2", "atom": "Ti8", "which_is": "surface Ti bonded to 6 O", "atoms_like_it_with_itself": 1, "bond_lengths_ang": {"O": [1.82, 1.86, 1.95, 1.99, 2.1, 2.12]}, "height_over_the_clean_face's_outermost_heavy_atom_ang": -1.5, "binding_energy_eV": {"r²SCAN": 463.57, "HSE06": 463.87, "PBEsol": 463.11}, "shifts": [{"from": "the substrate's own line", "eV": {"r²SCAN": 0.07, "HSE06": 0.03, "PBEsol": 0.08}, "initial-state_part_in_r²SCAN_eV": -0.17, "final-state_part_in_r²SCAN_eV": 0.24}], "in_r²SCAN": {"bader_charge_without_and_with_the_hole_e": [2.34, 2.14], "correction_for_the_hole's_images_already_included_eV": 2.35}}, {"line": "O 1s", "atom": "O9", "which_is": "surface O bonded to H and 2 Ti", "atoms_like_it_with_itself": 1, "bond_lengths_ang": {"H": [0.97], "Ti": [1.91, 2.12]}, "height_over_the_clean_face's_outermost_heavy_atom_ang": -1.1, "binding_energy_eV": {"r²SCAN": 537.2, "HSE06": 537.31, "PBEsol": 537.11}, "shifts": [{"from": "the substrate's own line", "eV": {"r²SCAN": 1.55, "HSE06": 1.55, "PBEsol": 1.42}, "initial-state_part_in_r²SCAN_eV": 0.35, "final-state_part_in_r²SCAN_eV": 1.2}], "in_r²SCAN": {"bader_charge_without_and_with_the_hole_e": [-1.26, -0.81], "correction_for_the_hole's_images_already_included_eV": 2.4}}], "agreement_of_the_functionals": {"shifts_whose_sign_they_agree_on": 8, "shifts_whose_sign_they_disagree_on": 0, "other_shifts_within_0.1_eV_of_zero_in_one_or_more": 1, "their_mean_span": "0.11 eV, or 6% of the shifts' mean size"}, "clean_face's_top_atoms'_binding_energies_in_r²SCAN_eV": ["O bonded to H and Ti, 0.1 Å deep: 536.17", "O bonded to H and Ti, 0.1 Å deep: 536.97", "Ti bonded to 5 O, 1.7 Å deep: 463.21", "O bonded to 2 Ti, 0.9 Å deep: 535.73", "O bonded to 3 Ti, 1.9 Å deep: 535.79", "O bonded to 3 Ti, 3.5 Å deep: 535.63"], "structure": {"about": "In Å, with z along the outward normal. The atoms with lines are numbered, and the rest of the species and the slab's nearest atoms follow.", "cell_ang": [[11.325, 0.0, 0.0], [0.0, 11.325, 0.0], [0.0, 0.0, 25.0]], "atoms": ["Mo1 0.00 0.00 0.00", "F2 0.01 0.09 -3.55", "F3 0.01 1.58 -1.55", "F4 -0.02 -1.33 -1.47", "F5 -1.79 0.13 -0.38", "Ti6 -0.01 2.10 -3.39", "O7 -0.01 -1.15 1.19", "Ti8 0.02 5.65 -3.24", "O9 0.00 -3.59 -2.88", "F 1.79 0.09 -0.40", "F 0.03 1.49 1.05", "H -0.01 -3.65 -1.91", "O -0.04 3.84 -3.09", "O 0.17 5.80 -1.39", "Ti 0.00 -1.80 -3.54", "O 1.86 1.98 -3.82", "O -1.87 1.96 -3.81", "O 1.91 5.69 -3.76", "O -1.91 5.74 -3.72", "O 0.00 2.05 -5.40", "O 0.00 5.81 -5.33", "H 0.08 4.99 -0.87", "O -1.89 -1.68 -3.79", "O 1.90 -1.68 -3.77", "O 0.00 -2.01 -5.36", "Ti -1.85 1.97 -5.77", "Ti 1.84 1.98 -5.78", "O 3.78 0.32 -2.73", "O -3.79 0.33 -2.72", "Ti 1.87 5.74 -5.73", "Ti -1.87 5.74 -5.72", "O 1.84 0.07 -6.13", "O -1.84 0.05 -6.13", "O -3.72 -2.37 -1.83", "O 3.80 -2.40 -1.85"]}, "run_times": ["the ground state of a slab in VASP, in PBEsol and then r²SCAN, with its answer to a field (133 atoms): 4,694 s on 16 vCPUs (Intel Xeon).", "the ground state of a slab in VASP, in PBEsol and then r²SCAN and then HSE06 (133 atoms): 3,362 s on 16 vCPUs (AMD EPYC).", "a core hole of a slab in VASP, in PBEsol and then r²SCAN, 9 runs (133 atoms): 737 to 2,215 s each on 16 vCPUs (AMD EPYC, Intel Xeon).", "a core hole of a slab in VASP, in PBEsol and then r²SCAN and then HSE06, 9 runs (133 atoms): 2,408 to 4,536 s each on 16 vCPUs (AMD EPYC).", "a core hole of a slab in VASP, in r²SCAN, 3 runs (133 atoms): 1,063 to 2,133 s each on 16 vCPUs (AMD EPYC, Intel Xeon).", "a core hole of a slab in VASP, in r²SCAN and then HSE06, 3 runs (133 atoms): 2,974 to 3,703 s each on 16 vCPUs (AMD EPYC, Intel Xeon)."]}